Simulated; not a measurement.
{"formula": "NiIrCuGa", "space_group": "F-43m", "property": "Bader charges", "method": {"name": "r²SCAN, with Bader's analysis of the density", "program": "our DFT code", "known_error": "In our tests on over 100 crystals, our DFT code's and VASP's mean charges of an element differed by 0.01 e in the median, and by about 0.3 e at most, in perchlorates, where our DFT code's match a calculation with all the electrons."}, "notes": ["A Bader charge is not an oxidation state: in a salt it's usually smaller, and in an alloy it also counts how the atoms share the space.", "Our own script averages the atoms' charges, and gives any maximum of the density on a bond between two like atoms of a non-metal or metalloid to those atoms.", "Electrons between the atoms, as in an electride, count as an atom's unless the density has a maximum there.", "The values leave out spin–orbit coupling."], "values": {"mean_charges_e": {"Ni": 0.04, "Ir": -0.92, "Cu": 0.22, "Ga": 0.66}, "mean_basin_volumes_Å3": {"Ni": 11.2, "Ir": 18.1, "Cu": 10.2, "Ga": 10.5}}, "structure": {"cell": {"a": 5.843}, "sites": [["Ni", "4a", 0, 0, 0], ["Ir", "4b", 0.5, 0.5, 0.5], ["Cu", "4c", 0.25, 0.25, 0.25], ["Ga", "4d", 0.75, 0.75, 0.75]], "relaxed_in": "r²SCAN", "starting_structure": "a calculated one from the Alexandria database"}, "ground_state": {"method": "r²SCAN", "program": "our DFT code", "energy_above_hull_meV_per_atom": 26, "magnetic_order": "none"}, "run_times": {"this_property": ["Our DFT code, r²SCAN single point with Bader charges (4 atoms, 16×16×16 k-mesh): 18 s on 4 vCPUs (AMD EPYC)."]}}